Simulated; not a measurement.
{"formula": "SrCa2Pd2", "space_group": "C2/c", "property": "electric field gradients and quadrupole couplings", "method": {"name": "r²SCAN", "program": "our DFT code", "known_error": "In our tests on 74 crystals, 83 quadrupole couplings of various elements lay typically 10% from the measured ones, and within 25% four times in five, though small ones can be far off."}, "notes": ["The gradients are for atoms at rest. Vzz is the tensor's principal value of largest size. A coupling is the size of eQVzz/h, for the isotope's tabulated quadrupole moment Q (Stone, IAEA, INDC(NDS)-0833, 2021).", "The gradient at Pd is what is left of large parts that cancel. In our repeats of gradients over 0.3 × 10²¹ V/m² that passed our other checks, our DFT code's and VASP's sizes differed by over a quarter at 3 of 36 sites of Pd and 12 of 55 of Pt."], "caution": "Some of these results are doubtful; see the notes after them.", "structure": {"cell": {"a": 13.365, "b": 6.3, "c": 8.206, "beta": 122.75}, "sites": [["Sr", "4e", 0, 0.1376, 0.25], ["Ca", "8f", 0.1971, 0.3934, 0.7848], ["Pd", "8f", 0.0617, 0.3294, 0.9573]], "relaxed_in": "r²SCAN", "starting_structure": "a calculated one from the Alexandria database"}, "values": {"sites": {"Sr": {"Vzz_1e21_V_per_m2": 5.76, "asymmetry": 0.2, "isotope": "87Sr", "quadrupole_coupling_size_MHz": 42.5, "highest_NQR_line_MHz": 7.06}, "Ca": {"Vzz_1e21_V_per_m2": 3.22, "asymmetry": 0.79, "Vzz_axis": "at 85° to its shortest bond (to Pd)", "isotope": "43Ca", "quadrupole_coupling_size_MHz": 3.17, "highest_NQR_line_MHz": 0.634}, "Pd": {"Vzz_1e21_V_per_m2": 6.18, "asymmetry": 0.18, "isotope": "105Pd", "quadrupole_coupling_size_MHz": 98.6, "highest_NQR_line_MHz": 29.4}}}, "ground_state": {"method": "r²SCAN", "program": "our DFT code", "energy_above_hull_meV_per_atom": 77, "magnetic_order": "none"}, "notes_on_the_results": {"notes": ["At Sr and Pd, a coarser mesh of k-points may change the gradient by up to a quarter, or by 0.04 × 10²¹ V/m² where it is small."]}, "run_times": {"this_property": ["Our DFT code, r²SCAN single point with electric field gradients, 2 runs (10 atoms): 12 s (640 k-points) and 22 s (1,350 k-points) on 16 vCPUs (AMD EPYC)."]}}